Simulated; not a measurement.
{"formula": "Cs2HgOsF6", "space_group": "C2/m", "property": "effective masses", "method": {"name": "r²SCAN without spin–orbit coupling or phonons, as the bare bands' conductivity masses, averaged over each edge's carriers at 300 K", "program": "The DFT code and BoltzTraP2 26.3.1"}, "notes": ["A carrier's mass is the harmonic mean over directions.", "The distance to the next band is the least at one k-point, among the states within 0.1 eV of the edge.", "A density-of-states mass is that of one band with both spins which would hold as many carriers.", "Spin–orbit coupling on its heavy atoms can change the masses markedly.", "The moments are held in their order, which a real crystal may have lost at 300 K. Another order, even of nearly the same energy, can halve or double a heavy mass.", "Values are capped at 50 mₑ. A heavier mass is only rough, and the interpolation's noise can make it far too light.", "Coordinates of k are in the reciprocal axes of the conventional cell.", "The remaining notes are on the crystal's structure and ground state.", "The magnetic orders were compared without spin–orbit coupling, which is strong on Os, and can change which is lowest.", "r²SCAN can choose the wrong magnetic order, or give one to a crystal that really has none."], "caution": "Some of these results are doubtful; see the notes after them.", "structure": {"cell": {"a": 11.155, "b": 6.547, "c": 7.254, "beta": 119.58}, "sites": [["Cs", "4i", 0.2397, 0, 0.7439], ["Hg", "2a", 0, 0, 0], ["Os", "2d", 0, 0.5, 0.5], ["F", "4i", 0.333, 0, 0.2301], ["F", "8j", 0.0689, 0.283, 0.3885]], "relaxed_in": "r²SCAN", "starting_structure": "a calculated one from the Alexandria database"}, "values": {"electron_mass_mₑ": "over 50", "electron_masses_by_direction_mₑ": {"at 2° from the normal to the ab plane": "over 50", "along b": "over 50", "at 2° from a": "over 50"}, "electron_density_of_states_mass_mₑ": 22, "effective_density_of_conduction_states_at_300_K_per_cm3": 2.7e+21, "conduction_bottom_at": "zone-boundary point k = (0.5, 0.5, 0)", "distance_to_the_next_conduction_band_of_its_spin_eV": 0.0, "distance_to_the_conduction_bottom_of_the_other_spin_eV": 1.99, "hole_mass_mₑ": "over 50", "hole_masses_by_direction_mₑ": {"along b": 20, "along c": "over 50", "normal to the bc plane": "over 50"}, "hole_density_of_states_mass_mₑ": 18, "effective_density_of_valence_states_at_300_K_per_cm3": 1.9e+21, "valence_top_at": "near k = (0, 0.54, 0)", "distance_to_the_next_valence_band_of_its_spin_eV": 1.99, "distance_to_the_valence_top_of_the_other_spin_eV": 0.61}, "ground_state": {"method": "r²SCAN", "program": "dft", "energy_above_hull_meV_per_atom": 66, "magnetic_order": "ferromagnetic", "kind_of_order_is_decided_in_this_method": false}, "notes_on_the_results": {"notes": ["Electrons, whose edge lies at the zone-boundary point k = (0.5, 0.5, 0): 61 mₑ at 2° from the normal to the ab plane, 63 along b and 110 at 2° from a, with a harmonic mean of 72. Their density-of-states mass, that of one band with both spins which would hold as many carriers as all their valleys do, is 22.5 mₑ. At the edge's own wavevector, the next band of its spin lies 0.04 eV higher. Among the states within 0.1 eV of the edge, that vertical distance falls to zero. The other spin's edge lies about 1.99 eV higher.", "The valence band comes within 0.02 eV of its top at the zone-boundary point k = (0.5, 0.5, 0) too.", "Holes, whose edge lies at a point near k = (0, 0.54, 0): 19.7 mₑ along b, 350 along c and 860 normal to the bc plane, with a harmonic mean of 55. Their band comes within 0.02 eV of that edge at the zone-boundary point k = (0.5, 0.5, 0), where the gap counts as direct. Their density-of-states mass, that of one band with both spins which would hold as many carriers as all their valleys do, is 18.2 mₑ. At the edge's own wavevector, the next band of its spin lies 2.10 eV lower. Among the states within 0.1 eV of the edge, that vertical distance falls to about 1.99 eV. The other spin's edge lies about 0.61 eV lower.", "The gap of these bands, 0.75 eV, is well under HSE06's, 2.30, so their edges may be other states than the real ones, or have other shapes.", "The remaining notes are on the crystal's structure and ground state.", "The crystal's relaxation began in space group Fm-3m with 10 atoms in the primitive cell, and didn't keep that symmetry.", "The magnetic order is undecided, since the lowest states are too close to rank with confidence.", "Without a U, the gap in r²SCAN of a compound with moments on an open d shell can be several times too narrow."], "on_the_method": {"known_error": "We have no test on magnets or on bands as narrow as its electrons' and holes', whose masses depend strongly on the functional, and whose real carriers often hop as small polarons."}}, "run_times": {"this_property": ["r²SCAN single point with band energies, 5 runs (10 atoms, 160 k-points, spin-polarised): from 7 s (bands at 1 k-point) to 31 s (bands at 320 k-points) on 16 vCPUs, summing to 92 s.", "BoltzTraP2, band interpolation and Boltzmann transport (10 atoms, 3 bands, 92 irreducible k-points): 3 s on 4 vCPUs (AMD EPYC).", "Together these used 25 vCPU-minutes."]}}